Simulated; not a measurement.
{"formula": "BaP4Te2", "space_group": "Pnma", "property": "self-trapping of a carrier as a small polaron", "of": {"carrier": "hole"}, "method": {"name": "r²SCAN+rVV10 supercell at one k-point, searched from several distortions in PBEsol, with the carrier's self-interaction avoided by taking its energy from an orbital of the distorted, neutral cell and its forces from a run with a twentieth of it, and corrected for the cell's size", "program": "VASP 6.6.1, with our DFT code for the permittivities, and pydefect 0.10.1 for the correction", "known_error": "In 34 cases in oxides and halides, of which only three were free holes, it agreed with measurement on whether a carrier traps itself."}, "notes": ["A starting distortion around a single atom was calculated for Te and P, and for no other element.", "The values leave out spin–orbit coupling.", "The remaining notes are on the crystal's structure and ground state.", "The gap in r²SCAN+rVV10 is typically 20 to 30% too narrow, by our tests."], "values": {"trapping_energy_eV": 0.0}, "structure": {"cell": {"a": 16.564, "b": 6.498, "c": 7.095}, "sites": [["Ba", "4c", 0.1621, 0.25, 0.1003], ["P", "4c", 0.0967, 0.25, 0.6659], ["P", "4c", 0.3785, 0.25, 0.1206], ["P", "8d", 0.0651, 0.0063, 0.4619], ["Te", "4c", 0.2473, 0.25, 0.5952], ["Te", "4c", 0.4373, 0.25, 0.4404]], "relaxed_in": "r²SCAN+rVV10", "starting_structure": "a measured one from the Crystallography Open Database"}, "ground_state": {"method": "r²SCAN+rVV10", "program": "our DFT code", "energy_above_hull_meV_per_atom": 0, "magnetic_order": "none"}, "notes_on_the_results": {"notes": ["The supercell has 56 atoms, and its images lie 9.6 Å apart. In that cell, at one mean-value k-point, away from Γ, VASP relaxed five starting distortions with PBEsol, and then with r²SCAN+rVV10 the lowest that stayed localised and the likeliest that didn't. In r²SCAN+rVV10, at that k-point, the undistorted cell's highest filled orbital is 73% on Te and 24% on P, counting only what lies within spheres about the atoms. The hole's level is the energy of the highest filled orbital of the distorted, neutral cell.", "A localised hole is only metastable, and costs 0.05 eV more than a free one at the valence-band top. So the trapping energy is given as 0, though that cost is within this method's error. Its level lies 0.28 eV above that edge, and the distortion costs 0.33 eV.", "The carrier is shared by two Te, which close from 3.94 to 3.45 Å and hold 32% of its orbital each.", "These energies already include pydefect's correction for the cell's small size, mostly for the ions' polarisation beyond it. It lowers the hole's energy by 0.07 eV and deepens its level by 0.12 eV, but those parts depend on the supercell, and only the totals belong to the crystal. The correction uses a high-frequency permittivity of 8.4 to 11.8 by axis, and a static permittivity of 12.2 to 19.5 by axis."]}, "run_times": {"this_property": ["Our DFT code, r²SCAN single point (28 atoms, 18 k-points): 19 s on 4 vCPUs (AMD EPYC).", "Our DFT code, r²SCAN single point (28 atoms, 60 k-points): 16 s on 16 vCPUs (AMD EPYC).", "Our DFT code, r²SCAN single point with band energies, 3 runs (28 atoms, 18 k-points): from 12 s (bands at 11 k-points) to 20 s (bands at 37 k-points) on 16 vCPUs, summing to 47 s.", "Our DFT code, r²SCAN DFPT Γ-point phonons, permittivity and Born charges with their ground state (28 atoms, 32 k-points, further k-points of its own for the field's response): 5.5 min on 16 vCPUs (Intel Xeon).", "pydefect, finite-size charge corrections, 3 runs: 4 to 9 s each on 4 vCPUs (AMD EPYC), summing to 18 s."]}}